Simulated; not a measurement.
{"formula": "LaMnC", "space_group": "P-1", "property": "magnetic ground state among collinear orders", "method": {"name": "r²SCAN", "program": "dft", "known_error": "On metals of V to Ni other than oxides and halides in our tests, it told rightly whether a magnet has a net moment or is an antiferromagnet in 82 of 96, made strong magnets' net moments 14% too large on average, and gave moments to 13 of 22 that have no magnetic order. Its competing phases and elements may have used any of our builds. Put on one zero, their energies agreed within 0.13 meV per atom in nine of ten, but about one magnetic run in fifty ended in another state."}, "notes": ["The moments are spins alone, and a site's is that within a sphere whose radius is about 0.4 of its atom's shortest bond.", "A label such as Mn2 counts that element's sites, in the structure's order.", "Plain r²SCAN's moments in the antiferromagnetic metals that we tested were about right where the measured ones are large, but 1 to 2 μB too high where those are about 2 μB or less. Plain r²SCAN also gives moments, small or large, to many metals that have no magnetic order."], "caution": "Some of these results are doubtful; see the notes after them.", "values": {"magnetic_order": "antiferromagnetic", "kind_of_order_is_decided_in_this_method": true, "net_moment_μB_per_formula_unit": 0.0, "site_moments_μB": {"Mn2": [1.96, -1.96], "Mn1": [1.98, -1.98], "C2": [0.07, -0.07], "C1": [0.07, -0.07]}, "list_of_orders": [{"order": "the ground state's order (spins opposed in half of the Mn1–Mn1 pairs at 2.52 Å, none at 4.59 Å, none of the Mn2–Mn2 pairs at 4.60 Å and none of the Mn1–Mn2 pairs at 4.90 Å)", "energy_meV_per_magnetic_atom": -142}, {"order": "spins opposed in half of the Mn1–Mn1 pairs at 2.52 Å, all at 4.59 Å, all of the Mn2–Mn2 pairs at 4.60 Å and none of the Mn1–Mn2 pairs at 4.90 Å", "energy_meV_per_magnetic_atom": -128}, {"order": "spins opposed in half of the Mn1–Mn1 pairs at 2.52 Å, none at 4.59 Å, none of the Mn2–Mn2 pairs at 4.60 Å and all of the Mn1–Mn2 pairs at 4.90 Å", "energy_meV_per_magnetic_atom": -128}, {"order": "spins opposed in all of the Mn1–Mn1 pairs at 2.52 Å, all at 4.59 Å, all of the Mn2–Mn2 pairs at 4.60 Å and none of the Mn1–Mn2 pairs at 4.90 Å", "energy_meV_per_magnetic_atom": -53}, {"order": "parallel spins", "energy_meV_per_magnetic_atom": 0}]}, "structure": {"cell": {"a": 3.833, "b": 6.314, "c": 9.305, "alpha": 88.88, "beta": 87.72, "gamma": 74.29}, "sites": [["La", "2i", 0.1072, 0.4418, 0.1698], ["La", "2i", 0.3692, 0.0554, 0.6706], ["Mn", "2i", 0.1917, 0.6258, 0.5311], ["Mn", "2i", 0.302, 0.8738, 0.0338], ["C", "2i", 0.1812, 0.1634, 0.948], ["C", "2i", 0.3291, 0.3396, 0.4453]], "relaxed_in": "r²SCAN", "starting_structure": "a calculated one from the Alexandria database"}, "ground_state": {"method": "r²SCAN", "program": "dft", "energy_above_hull_meV_per_atom": 78}, "notes_on_the_results": {"notes": ["By their coarse meshes of k-points, the list's energies can be several meV off.", "The crystal's relaxation began in space group Pnma with 12 atoms in the primitive cell, and didn't keep that symmetry.", "Another structure of this formula, one from Alexandria in space group P4/nmm, lies 10 meV per atom below the crystal.", "Spins are opposed in half of the Mn1–Mn1 pairs at 2.52 Å and in half of the Mn2–Mn2 pairs at 2.53 Å. The spins form (101) layers 1.3 to 2.1 Å apart, two up and two down.", "This is the lowest state found from 47 collinear starts. The list's distances and energies, per Mn, are from rougher runs with fewer k-points, on one structure close to the final one. With the two compared states relaxed and with the full k-points, this state lies 102 meV per Mn below parallel spins. In the list, the lowest state with parallel spins has a net 1.2 μB per formula unit, and the compared run has 0.9. The list leaves out further states, from −99 up."]}}